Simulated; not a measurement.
{"formula": "NbCoRuAl", "space_group": "F-43m", "property": "Bader charges", "method": {"name": "r²SCAN, with Bader's analysis of the density", "program": "our DFT code", "known_error": "In our tests on over 100 crystals, our DFT code's and VASP's mean charges of an element differed by 0.01 e in the median, and by about 0.3 e at most, in perchlorates, where our DFT code's match a calculation with all the electrons."}, "notes": ["A Bader charge is not an oxidation state: in a salt it's usually smaller, and in an alloy it also counts how the atoms share the space.", "Our own script averages the atoms' charges, and gives any maximum of the density on a bond between two like atoms of a non-metal or metalloid to those atoms.", "Electrons between the atoms, as in an electride, count as an atom's unless the density has a maximum there.", "The remaining notes are on the crystal's structure and ground state.", "r²SCAN puts the magnetic metals Cr, Fe and Co too low in energy beside many of their compounds, so one that has been made can seem unstable, most of all where that element is among its competing phases.", "r²SCAN can give a metal moments that are too large, or that the real one lacks, and can choose the wrong order."], "structure": {"cell": {"a": 6.071}, "sites": [["Nb", "4a", 0, 0, 0], ["Co", "4c", 0.25, 0.25, 0.25], ["Ru", "4d", 0.75, 0.75, 0.75], ["Al", "4b", 0.5, 0.5, 0.5]], "relaxed_in": "r²SCAN", "starting_structure": "a calculated one from the Open Quantum Materials Database"}, "values": {"mean_charges_e": {"Nb": 1.18, "Co": -0.74, "Ru": -2.12, "Al": 1.68}, "mean_basin_volumes_Å3": {"Nb": 12.9, "Co": 14.4, "Ru": 21.9, "Al": 6.7}}, "ground_state": {"method": "r²SCAN", "program": "our DFT code", "energy_above_hull_meV_per_atom": 64, "magnetic_order": "antiferromagnetic"}, "run_times": {"this_property": ["Our DFT code, r²SCAN single point with Bader charges (8 atoms, 768 k-points, spin-polarised): 3.4 min on 4 vCPUs (Intel Xeon)."]}}